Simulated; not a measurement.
{"material": "amorphous In₃₀Sn₂₇Ge₂₆Zn₁₇ oxide", "family": "amorphous oxide semiconductors", "design": {"base": "In", "second": "Ge", "second_percent": 26, "third": "Zn", "third_percent": 17, "fourth": "Sn", "fourth_percent": 27}, "nominal_atomic_percent": {"Ge": 9.7, "In": 11.19, "O": 62.69, "Sn": 10.07, "Zn": 6.34}, "method": "One cell of this glass, which learned potentials quenched from the melt and DFT then relaxed. One cell's values scatter about the glass's. Springs kept the hot anions from pairing. So fast a quench leaves more disorder than a real glass has, and the composition may really crystallise or unmix. VASP then calculated the cells in r²SCAN+rVV10 at one k-point, without spin. A cell counts as relaxed if no force is over 0.15 eV/Å. A learned potential proposes how the ions follow a strain or a field, and directions in which it slides are pinned. That can leave one cell's modulus a fifth too high. The moduli are Voigt's averages, an upper bound. Neighbours are counted within 1.32 times the cation's usual distance to its three nearest anions, and their means are over the cations. The mean bond length averages each kind of bond's median. The formation energy is from the elements' crystals and molecules, whose runs had their own cutoff and k-meshes, with no correction. The electrons' responses are plain r²SCAN's. ε∞ is from our DFT code, by perturbation theory on a 3×3×3 mesh, with the cells as VASP had relaxed them. The ions' part of κ is VASP's, with Born charges from a finite field at one k-point. The spectrum is VASP's, of independent electrons on a 3×3×3 mesh, with the empty bands raised by HSE06's shift. Tauc's line is fitted where α is 30,000 to 200,000 per cm, and no gap is given where it ends well below the cells' lowest transitions. The index is at 633 nm, from our DFT code's ε∞, with that spectrum's dispersion.", "check_against_measurements": {"summary": "Against measurements on dense films and bulk glasses of oxides and oxynitrides, this method's mean error, and its root-mean-square error in a change, were: density 1% low and 5% (45 cases); Young's modulus 18% low and 21% (29 cases); index 1% high and 3% (34 cases); dielectric constant κ 3% low and 37% (76 cases); Tauc gap 13% low and 23% (31 cases, and 1 with no value). Over amorphous materials of all sorts, they were 1% high and 2% for 50 bond lengths, and 1% high and 13% for 53 coordination numbers. No formation energy or thermal conductivity was compared. Those cases had ε∞ from VASP's finite field at one k-point, so the index and κ with our DFT code's ε∞ haven't been compared with measurements.", "properties": {"density": {"bar": "met", "least_change_taken_as_resolved": "12%"}, "Young's modulus": {"bar": "missed, with an error in a change of 21% (23% among films), against a bar of 11% and 64% for predicting no change", "least_change_taken_as_resolved": "26%"}, "refractive index": {"bar": "missed, with an error in a change of 4.1% among films, against a bar of 3.5% and 19% for predicting no change", "least_change_taken_as_resolved": "7%"}, "dielectric constant κ": {"bar": "missed, with an error in a change of 37% (45% among films), against a bar of 15% and 90% for predicting no change", "least_change_taken_as_resolved": "57%"}, "mean bond length": {"bar": "missed, with an error in a change of 2.7% among films, against a bar of 2% and 22% for predicting no change", "least_change_taken_as_resolved": "4%"}, "mean coordination number": {"bar": "missed, with an error in a change of 13% (15% among films), against a bar of 10% and 69% for predicting no change", "least_change_taken_as_resolved": "17%"}}}, "atoms_in_the_cell": {"Ge": 10, "In": 12, "O": 64, "Sn": 10, "Zn": 6}, "density_g_per_cm3": 5.822, "youngs_modulus_gpa": 81.825, "mean_coordination": 5.158, "mean_bond_length_angstrom": 2.023, "formation_energy_ev_per_atom": -1.71, "static_dielectric_constant": 13.33, "refractive_index": 2.035, "bulk_modulus_gpa": 81.308, "shear_modulus_gpa": 30.709, "electronic_dielectric_constant": 3.949, "hse06_gap_between_levels_at_gamma_ev": 2.642, "failures": [], "structure_from_the_learned_potential": {"cubic_cell_side_angstrom": 11.058, "positions_angstrom": {"Ge": [[8.177, 6.439, 2.98], [2.489, 9.216, 3.689], [10.365, 5.213, 5.003], [2.163, 2.05, 1.68], [8.502, 1.895, 5.147], [6.75, 3.573, 2.602], [7.904, 7.374, 10.796], [8.768, 10.744, 7.051], [0.442, 0.732, 4.356], [4.338, 3.957, 4.777]], "In": [[10.655, 8.766, 2.549], [5.616, 8.128, 2.274], [5.001, 7.196, 9.879], [5.277, 1.93, 0.144], [1.336, 5.115, 2.87], [3.844, 10.332, 9.068], [4.77, 0.606, 3.177], [9.864, 3.015, 2.203], [3.87, 4.759, 0.589], [9.967, 1.117, 10.578], [0.913, 10.945, 7.608], [7.057, 4.901, 6.142]], "O": [[7.033, 2.753, 5.904], [7.934, 4.87, 2.139], [7.523, 7.582, 1.42], [6.447, 1.63, 2.109], [0.68, 9.065, 0.663], [2.724, 3.674, 2.057], [3.691, 9.076, 2.24], [9.554, 7.551, 10.425], [8.716, 2.804, 0.232], [6.862, 7.316, 3.793], [8.109, 9.272, 7.811], [0.582, 6.311, 4.524], [8.844, 9.706, 3.074], [2.073, 5.971, 0.934], [3.391, 10.684, 4.305], [6.395, 2.754, 9.58], [10.973, 4.569, 1.312], [2.926, 8.264, 5.101], [8.152, 0.791, 8.372], [5.7, 3.814, 1.157], [1.227, 1.164, 5.84], [2.446, 6.039, 7.261], [4.559, 6.866, 0.919], [3.149, 10.775, 7.112], [3.61, 1.068, 1.534], [10.327, 10.471, 6.441], [7.089, 5.893, 10.31], [10.693, 5.048, 6.705], [0.99, 2.011, 0.345], [5.844, 4.383, 3.926], [8.156, 10.762, 0.033], [9.655, 2.335, 6.392], [6.726, 8.449, 9.984], [0.82, 10.101, 3.777], [9.811, 6.905, 2.696], [10.346, 10.551, 9.36], [8.084, 3.996, 8.013], [4.155, 2.211, 4.643], [4.831, 4.425, 6.444], [9.825, 1.117, 4.126], [2.966, 2.639, 7.752], [4.453, 7.988, 7.996], [1.107, 8.945, 8.176], [10.813, 3.923, 3.891], [4.317, 5.297, 9.595], [11.011, 2.09, 8.837], [3.556, 2.888, 10.588], [3.017, 5.009, 4.368], [5.868, 9.128, 5.457], [5.34, 0.008, 10.466], [1.06, 7.037, 9.876], [9.888, 4.697, 9.617], [8.134, 2.753, 3.533], [8.63, 5.596, 4.766], [1.579, 7.894, 2.771], [5.731, 10.261, 8.007], [9.781, 0.965, 1.619], [2.066, 0.335, 9.411], [1.146, 1.721, 3.059], [3.332, 8.59, 10.244], [6.281, 10.187, 2.734], [6.925, 6.548, 7.297], [7.816, 0.223, 5.606], [1.622, 4.299, 9.359]], "Sn": [[7.993, 0.117, 1.984], [10.098, 3.598, 7.857], [7.858, 4.097, 10.059], [2.486, 7.985, 0.903], [0.455, 5.329, 10.635], [6.314, 8.382, 7.219], [7.029, 10.475, 9.5], [1.928, 2.295, 9.577], [3.413, 4.547, 8.009], [11.046, 8.772, 9.833]], "Zn": [[3.133, 1.416, 6.124], [2.395, 7.587, 8.342], [4.066, 9.638, 5.923], [6.968, 2.286, 7.778], [7.382, 9.415, 4.338], [2.267, 6.512, 5.455]]}}, "structure_relaxed_by_dft": {"cubic_cell_side_angstrom": 11.032, "positions_angstrom": {"Ge": [[8.166, 6.426, 2.97], [2.494, 9.208, 3.674], [10.341, 5.217, 5.018], [2.171, 2.056, 1.664], [8.467, 1.919, 5.126], [6.762, 3.581, 2.57], [7.884, 7.355, 10.771], [8.768, 10.736, 7.022], [0.444, 0.733, 4.356], [4.326, 3.974, 4.743]], "In": [[10.636, 8.755, 2.528], [5.595, 8.107, 2.293], [5.004, 7.16, 9.853], [5.246, 1.9, 0.158], [1.326, 5.138, 2.878], [3.831, 10.313, 9.057], [4.78, 0.615, 3.188], [9.971, 2.881, 2.272], [3.86, 4.743, 0.601], [9.924, 1.105, 10.529], [0.922, 10.921, 7.584], [7.036, 4.89, 6.128]], "O": [[6.988, 2.753, 5.878], [7.89, 4.903, 2.075], [7.494, 7.608, 1.412], [6.453, 1.628, 2.118], [0.691, 9.065, 0.645], [2.734, 3.672, 2.091], [3.683, 9.078, 2.223], [9.538, 7.517, 10.394], [8.678, 2.745, 0.241], [6.844, 7.297, 3.794], [8.106, 9.257, 7.77], [0.56, 6.344, 4.534], [8.839, 9.684, 3.087], [2.058, 5.952, 0.931], [3.386, 10.681, 4.308], [6.343, 2.716, 9.562], [10.957, 4.506, 1.337], [2.944, 8.25, 5.079], [8.133, 0.8, 8.354], [5.694, 3.798, 1.125], [1.234, 1.191, 5.831], [2.412, 6.022, 7.252], [4.537, 6.853, 0.928], [3.139, 10.76, 7.108], [3.603, 1.044, 1.548], [10.325, 10.463, 6.383], [7.053, 5.873, 10.295], [10.645, 5.061, 6.728], [0.975, 2.008, 0.343], [5.835, 4.389, 3.895], [8.137, 10.684, 0.03], [9.619, 2.34, 6.384], [6.719, 8.422, 9.921], [0.828, 10.085, 3.766], [9.8, 6.892, 2.644], [10.302, 10.512, 9.307], [8.036, 3.977, 8.019], [4.149, 2.221, 4.621], [4.81, 4.431, 6.424], [9.809, 1.161, 4.093], [2.964, 2.627, 7.741], [4.456, 7.933, 7.956], [1.097, 8.917, 8.136], [10.834, 3.918, 3.935], [4.31, 5.262, 9.576], [10.977, 2.074, 8.8], [3.51, 2.86, 10.61], [3.019, 5.051, 4.341], [5.859, 9.098, 5.445], [5.327, 11.012, 10.456], [1.049, 7.009, 9.854], [9.837, 4.675, 9.628], [8.145, 2.796, 3.519], [8.605, 5.576, 4.739], [1.583, 7.87, 2.758], [5.709, 10.242, 7.979], [9.783, 0.882, 1.588], [2.052, 0.326, 9.409], [1.093, 1.731, 3.016], [3.323, 8.554, 10.197], [6.265, 10.158, 2.728], [6.943, 6.534, 7.278], [7.797, 0.234, 5.577], [1.597, 4.287, 9.335]], "Sn": [[7.975, 0.093, 1.973], [10.047, 3.6, 7.858], [7.805, 4.058, 10.074], [2.486, 7.962, 0.892], [0.433, 5.303, 10.631], [6.313, 8.357, 7.205], [7.014, 10.451, 9.466], [1.906, 2.288, 9.551], [3.396, 4.538, 7.988], [11.017, 8.743, 9.798]], "Zn": [[3.15, 1.42, 6.1], [2.406, 7.577, 8.33], [4.064, 9.618, 5.926], [6.916, 2.278, 7.753], [7.377, 9.396, 4.341], [2.25, 6.527, 5.454]]}}, "run_times": ["r²SCAN response to a field in our DFT code, 4 runs (97 to 102 atoms): 30 to 35 s each on one H100."]}